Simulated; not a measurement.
{"formula": "CaRh2GaSi", "space_group": "I4mm", "property": "Bader charges", "method": {"name": "r²SCAN, with Bader's analysis of the density", "program": "our DFT code", "known_error": "In our tests on over 100 crystals, our DFT code's and VASP's mean charges of an element differed by 0.01 e in the median, and by about 0.3 e at most, in perchlorates, where our DFT code's match a calculation with all the electrons."}, "notes": ["A Bader charge is not an oxidation state: in a salt it's usually smaller, and in an alloy it also counts how the atoms share the space.", "Our own script averages the atoms' charges, and gives any maximum of the density on a bond between two like atoms of a non-metal or metalloid to those atoms.", "Electrons between the atoms, as in an electride, count as an atom's unless the density has a maximum there."], "values": {"mean_charges_e": {"Ca": 1.43, "Rh": -0.99, "Ga": 0.07, "Si": 0.47}, "mean_basin_volumes_Å3": {"Ca": 13.3, "Rh": 20.8, "Ga": 16.9, "Si": 15.0}}, "structure": {"cell": {"a": 4.151, "c": 10.081}, "sites": [["Ca", "2a", 0, 0, 0], ["Rh", "4b", 0, 0.5, 0.242], ["Ga", "2a", 0, 0, 0.3755], ["Si", "2a", 0, 0, 0.6345]], "relaxed_in": "r²SCAN", "starting_structure": "a calculated one from the Open Quantum Materials Database"}, "ground_state": {"method": "r²SCAN", "program": "our DFT code", "energy_above_hull_meV_per_atom": 0, "magnetic_order": "none"}, "run_times": {"this_property": ["Our DFT code, r²SCAN single point with Bader charges (5 atoms, 972 k-points): 28 s on 4 vCPUs (AMD EPYC)."]}}